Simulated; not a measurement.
{"formula": "CaCoTeO6", "space_group": "C2", "property": "orbital make-up of the electronic states", "method": {"name": "r²SCAN+U (U = 2.3 eV on Co), with Löwdin's projections of the states", "program": "our DFT code", "known_error": "In our tests on eleven compounds of Cr to Ni, VASP's U, which acts on other orbitals than our DFT code's, gave the d states 1 to 9 points more of the valence edge, in one made the lowest empty state another band's, and moved the d states' centre up by up to 0.4 eV and the anion's p down by up to 0.6 in the five where those were compared, while another choice of orbitals often changes a share by 10 to 60% of itself."}, "notes": ["Our DFT code projects the states on free atoms' orbitals, made orthogonal by Löwdin's method, and our own script averages over energy, so counts and shares are approximate.", "A shell's centre is the mean energy of the middle 80% of its filled states, over all its element's atoms, and its marks are the means around their 10% and 90% points. Its count includes its share of the bonds, so a formally empty shell has one too.", "What a shell has below the lowest energy that is counted, as in the 2s bands of N, O and F, is left out, so its count can be short.", "Energies are from the valence-band top, and states are counted down to −12 eV, or −17 for Te 5s. A shell may have gaps between its marks, so its centre is a mean and needn't be a level. Weight in a distant band can pull a mark far out, and the centre too.", "The U lowers the filled states of the shell that it acts on and raises the empty ones, so these figures depend on its size.", "The shares of the highest filled and the lowest empty state are means over any states that are degenerate with them. Those within 0.3 eV can differ, since a flatter band nearby can outweigh that state.", "The rest of the states lies in shells that aren't named, such as most elements' outer s, or in no orbital, as between the atoms. Most metals' empty p shells aren't projected on, so their neighbours' counts and shares take in part of that weight.", "The empty d shell of Ca is projected on for the shares, and not for the counts.", "The d shell of Ca is wide enough to take in part of the neighbours' states, so its weight in the filled states can be too high.", "These states are calculated without spin–orbit coupling, which would split Te 5p.", "The remaining notes are on the crystal's structure and ground state.", "The crystal's structure is within 0.1 Å of space group P312.", "In our tests on oxides, the gap in r²SCAN with a U missed measured ones by 0.5 eV on average, and was about as often too wide as too narrow.", "r²SCAN+U can choose the wrong magnetic order, or give one to a crystal that really has none.", "With a U, an order of the d orbitals can distort a crystal far more than it really does."], "caution": "The crystal's structure or ground state is in some doubt; see the notes after the results.", "structure": {"cell": {"a": 5.028, "b": 8.603, "c": 5.085, "beta": 90.57}, "sites": [["Ca", "2a", 0, 0, 0], ["Co", "2b", 0, 0.6699, 0.5], ["Te", "2b", 0, 0.331, 0.5], ["O", "4c", 0.129, 0.5019, 0.7071], ["O", "4c", 0.1795, 0.8087, 0.7086], ["O", "4c", 0.1908, 0.1835, 0.7113]], "relaxed_in": "r²SCAN+U (U = 2.3 eV on Co)", "starting_structure": "a guess, made by putting other elements into a structure that a learned potential had relaxed, and scaling its cell"}, "values": {"filled_shells": {"Co 3d": {"electrons_per_atom": 6.9, "centre_eV": -3.33, "lower_mark_eV": -5.8, "upper_mark_eV": -0.7}, "Te 5s": {"electrons_per_atom": 0.7, "centre_eV": -9.18, "lower_mark_eV": -9.5, "upper_mark_eV": -7.2}, "Te 5p": {"electrons_per_atom": 1.2, "centre_eV": -5.25, "lower_mark_eV": -6.0, "upper_mark_eV": -2.6}, "O 2p": {"electrons_per_atom": 5.0, "centre_eV": -2.52, "lower_mark_eV": -5.5, "upper_mark_eV": -0.6}}, "shares_within_0.3_eV_of_the_valence_band_top_percent": {"O 2p": 75, "Co 3d": 23, "Ca 3d": 1, "the rest": 1}, "shares_within_0.3_eV_of_the_conduction_band_bottom_percent": {"Co 3d": 75, "O 2p": 21, "Ca 3d": 1, "Te 5p": 1, "Te 5s": 1, "the rest": 1}, "shares_of_the_highest_filled_state_percent": {"O 2p": 74, "Co 3d": 25, "the rest": 1}, "shares_of_the_lowest_empty_state_percent": {"Co 3d": 78, "O 2p": 18, "Te 5p": 1, "Ca 3d": 1, "Te 5s": 1, "the rest": 1}, "other_spins_edge_below_the_valence_band_top_eV": 0.16, "other_spins_edge_above_the_conduction_band_bottom_eV": 0.25, "top_and_bottom_have_opposite_spins": false}, "ground_state": {"method": "r²SCAN+U", "program": "our DFT code", "energy_above_hull_meV_per_atom": 7, "magnetic_order": "ferromagnetic", "kind_of_order_is_decided_in_this_method": false}, "notes_on_the_results": {"notes": ["The remaining notes are on the crystal's structure and ground state.", "The crystal's relaxation began in space group P312 with 9 atoms in the primitive cell, and didn't keep that symmetry.", "The magnetic order is undecided, since the lowest states are too close to rank with confidence.", "The gap depends on the order: in r²SCAN+U and on the same k-points, another state, with opposed spins and no net moment, has a gap that is 0.07 eV wider.", "The electrons with a U may settle in several states, and this is the lowest that a search found in this cell."]}, "run_times": {"this_property": ["Our DFT code, r²SCAN+U single point with density of states, 2 runs (9 atoms, 180 k-points, 1,859-point k-mesh for the density of states, spin-polarised): 65 to 74 s each on 16 vCPUs (AMD EPYC).", "Of these, the runs added for the analysis of the shells (methods run: r²SCAN+U) used 20 vCPU-minutes.", "Of these, the runs added for the analysis of the band edges (methods run: r²SCAN+U) used 17 vCPU-minutes.", "A calculation may also rest on runs that weren't added for it."]}}